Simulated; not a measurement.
{"formula": "CaVOS2", "space_group": "C2/m", "property": "magnetic moments under pressure", "method": {"name": "r²SCAN, from cells of slightly less and more volume with the shape and atoms relaxed, at 0 K", "program": "dft", "known_error": "In our tests of r²SCAN on three strongly magnetic metals, the net moment's fall with pressure was within 12% of the measured one in two of them, but three times too small in YFe₂, and in 29 crystals whose d ln m/d ln V was 1 or more, another meta-GGA found no magnetic order in half, and typically differed by a factor of two in the rest."}, "notes": ["The remaining notes are on the crystal's structure and ground state.", "Without a U, r²SCAN can turn an insulating sulfide or selenide with moments into a metal, as r²SCAN did GaV₄S₈ in our tests, though most such metals had no gap in HSE06 either.", "r²SCAN can give a metal moments that are too large, or that the real one lacks, and can choose the wrong order."], "caution": "Some of these results are doubtful; see the notes after them.", "values": {"log_moment_slope_with_log_volume": 0.89, "hydrostatic_bulk_modulus_GPa": 89.5}, "structure": {"cell": {"a": 11.336, "b": 3.508, "c": 8.131, "beta": 90.75}, "sites": [["Ca", "4i", 0.2373, 0, 0.3032], ["V", "2a", 0, 0, 0], ["V", "2d", 0, 0.5, 0.5], ["O", "4i", 0.3479, 0, 0.5569], ["S", "4i", 0.0494, 0, 0.7068], ["S", "4i", 0.3615, 0, 0.9594]], "relaxed_in": "r²SCAN", "starting_structure": "a calculated one, made by putting other elements into a structure from the Materials Project or the Crystallography Open Database and relaxing it with the learned potential PET-OMat"}, "ground_state": {"method": "r²SCAN", "program": "dft", "energy_above_hull_meV_per_atom": 77, "magnetic_order": "ferrimagnetic", "kind_of_order_is_decided_in_this_method": false}, "notes_on_the_results": {"notes": ["With 2% less and more volume (steps of 0.02 in ln V), and the shape and atoms relaxed, in the same magnetic order, the pressure changes by +1.88 and −1.70 GPa, which is a bulk modulus of 89.5 GPa. Each 1% of volume changes a by 0.32%, b by 0.34% and c by 0.34%, and the angles too.", "The integral of the spin density's size, which is 0.29 μB per atom, changes by −1.76% when squeezed and by +1.79% when stretched, so d ln m/d ln V is 0.89. The net moment changes by 0.000 and −0.001 μB per formula unit.", "Its elastic constants didn't settle whether the structure is mechanically stable, and these results are for it with its symmetry kept.", "The remaining notes are on the crystal's structure and ground state.", "The magnetic order is undecided, since the spins alternate along one site's chains and are parallel along the other's, and no run tried that with the parallel chains opposed to each other, which would cancel the net moment.", "In its magnetic order, a distortion strains the crystal by up to 0.4% and shifts atoms by up to 0.04 Å, which is averaged out in the structure that is given."]}, "run_times": {"this_property": ["r²SCAN relaxation in a fixed cell, 11 runs (20 atoms, 315 k-points, spin-polarised): from 5.1 min (2 steps) to 16 min (6 steps) on 16 vCPUs (Intel Xeon), summing to 90 min."]}}